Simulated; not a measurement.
{"formula": "Cr3TeBr7", "space_group": "P3m1", "property": "Bader charges", "method": {"name": "r²SCAN+U+rVV10 (U = 1 eV on Cr), with Bader's analysis of the density", "program": "our DFT code", "known_error": "In our tests on over 100 crystals, our DFT code's and VASP's mean charges of an element differed by 0.01 e in the median, and by about 0.3 e at most, in perchlorates, where our DFT code's match a calculation with all the electrons."}, "notes": ["Sites are numbered by element in the order of the structure's list, and are given only where an element's atoms differ by 0.05 e or more.", "A Bader charge is not an oxidation state: in a salt it's usually smaller, and in an alloy it also counts how the atoms share the space.", "Our own script averages the atoms' charges, and gives any maximum of the density on a bond between two like atoms of a non-metal or metalloid to those atoms.", "The values leave out spin–orbit coupling.", "The remaining notes are on the crystal's structure and ground state.", "In our tests on five chlorides and bromides, the gap in r²SCAN with a U was up to 1.5 eV too narrow.", "With spin–orbit coupling a gap in r²SCAN+U+rVV10 is usually too narrow, so it needn't be nearer the real one than the gap without.", "r²SCAN+U+rVV10 can choose the wrong magnetic order, or give one to a crystal that really has none."], "caution": "The crystal's structure or ground state is in some doubt; see the notes after the results.", "values": {"mean_charges_e": {"Cr": 1.36, "Te": -0.31, "Br": -0.54}, "charges_of_unlike_sites_e": {"Br1": -0.58, "Br2": -0.53, "Br3": -0.53}, "mean_basin_volumes_Å3": {"Cr": 10.7, "Te": 35.5, "Br": 32.3}}, "structure": {"cell": {"a": 7.404, "c": 6.201}, "sites": [["Cr", "3d", 0.1677, 0.8323, 0], ["Te", "1a", 0, 0, 0.2597], ["Br", "1b", "1/3", "2/3", 0.7473], ["Br", "3d", 0.4941, 0.5059, 0.2276], ["Br", "3d", 0.8386, 0.1614, 0.7757]], "relaxed_in": "r²SCAN+U+rVV10 (U = 1 eV on Cr)", "starting_structure": "a calculated one, made by putting other elements into a structure from the Materials Project or the Crystallography Open Database and relaxing it with the learned potential PET-OMat"}, "ground_state": {"method": "r²SCAN+U+rVV10", "program": "our DFT code", "energy_above_hull_meV_per_atom": 9, "magnetic_order": "antiferromagnetic"}, "notes_on_the_results": {"notes": ["The remaining notes are on the crystal's structure and ground state.", "In its magnetic order, a distortion strains the crystal by up to 0.3% and shifts atoms by up to 0.01 Å, which is averaged out in the structure that is given."]}, "run_times": {"this_property": ["Our DFT code, r²SCAN+U+rVV10 single point with Bader charges (22 atoms, 90 k-points, spin-polarised): 1.7 min on 16 vCPUs (Intel Xeon)."]}}